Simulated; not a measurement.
{"formula": "Bi2Sn2Te5", "space_group": "P-3m1", "property": "Seebeck coefficient against doping and temperature", "of": {"carriers": "holes"}, "method": {"name": "Boltzmann equation at a constant relaxation time, on HSE06's bands with spin–orbit coupling, as our own script fitted them to its levels and r²SCAN's", "program": "The DFT code and BoltzTraP2 26.3.1", "known_error": "In our tests on five undoped semimetals at 300 K, it had the wrong sign in two, and missed the measured coefficients by 8 to 79 μV/K, while it gave another, Fe₂VAl, a false gap of about 1 eV. In later tests with the DFT code on ScAs and WSi₂, whose bands overlap by over 1 eV, it had the right signs, and missed their small coefficients by up to 7 μV/K. In our tests on 16 doped crystals with gaps under 1 eV in r²SCAN, it missed 66 measured coefficients by 20 μV/K in the median, and nine in ten by under 70. Our checks add no k-points between the lines that a note describes, so a value can occasionally be off by several times what they show, above all where many bands cross near an edge, as in a supercell."}, "notes": ["Each mass is that of one parabolic band with as many holes and the same conductivity or Seebeck coefficient. Those are of the holes alone, and count the undoped crystal's own among them.", "The values without an axis are for grains of all orientations side by side.", "While one sign of carrier conducts, the coefficient depends on how the relaxation time changes with energy, and not on its length. The second set of values has scattering in proportion to the density of states, which in doped crystals missed measurements by more, nearly always falling short, and sometimes had the wrong sign. Among undoped semimetals it had the measured sign in CoSi, NbP, NbAs, TaAs and ScAs, but on r²SCAN's bands not in Fe₂VAl.", "The highest power factor is sought among the dopings of 10¹⁷ to 10²¹ per cm³ that give the coefficient the carriers' own sign, and leave the Fermi level within 0.5 eV of the overlap.", "Doping only moves the Fermi level in the static crystal's bands, which is crude at 10²¹ per cm³. Phonon drag and polarons are left out, and whether the crystal can be so doped or so heated isn't calculated.", "The remaining notes are on the crystal's structure and ground state.", "Without spin–orbit coupling, the gap in r²SCAN+rVV10 of a compound of Pb, Bi or Po can be far wider than the real one, as it is in PbTe and Bi₂Te₃.", "With spin–orbit coupling a gap in r²SCAN+rVV10 is usually too narrow, so it needn't be nearer the real one than the gap without."], "caution": "Some of these results are doubtful; see the notes after them.", "structure": {"cell": {"a": 4.43, "c": 17.761}, "sites": [["Bi", "2c", 0, 0, 0.323], ["Sn", "2d", "1/3", "2/3", 0.1048], ["Te", "1a", 0, 0, 0], ["Te", "2d", "1/3", "2/3", 0.4179], ["Te", "2d", "1/3", "2/3", 0.7923]], "relaxed_in": "r²SCAN+rVV10", "starting_structure": "a calculated one from the Open Quantum Materials Database"}, "values": {"net_doping_per_cm3": [1e+18, 1e+19, 1e+20, 1e+21], "seebeck_coefficient_microvolt_per_K": {"300 K": [141, 196, 142, 42], "600 K": [113, 131, 183, 76], "900 K": [98, 106, 159, 101]}, "seebeck_coefficient_with_scattering_by_density_of_states_microvolt_per_K": {"300 K": [-7, 2, 42, -3], "600 K": [-49, -44, 6, 12], "900 K": [-55, -54, -37, 17]}, "seebeck_coefficient_by_axis_microvolt_per_K": {"a": {"300 K": [117, 179, 137, 39], "600 K": [79, 98, 167, 71], "900 K": [63, 72, 132, 96]}, "c": {"300 K": [261, 268, 160, 49], "600 K": [288, 284, 231, 86], "900 K": [268, 268, 248, 113]}}, "conductivity_over_relaxation_time_1e18_per_ohm_m_s": {"300 K": [2.1, 2.9, 13, 71], "600 K": [6.0, 6.3, 12, 63], "900 K": [9.8, 10, 13, 55]}, "conductivity_over_relaxation_time_by_axis_1e18_per_ohm_m_s": {"a": {"300 K": [2.7, 3.5, 15, 74], "600 K": [7.5, 7.8, 13, 66], "900 K": [12, 12, 15, 57]}, "c": {"300 K": [1.1, 1.7, 9.5, 66], "600 K": [3.0, 3.4, 8.7, 58], "900 K": [4.9, 5.3, 9.1, 50]}}, "undoped_seebeck_coefficient_microvolt_per_K": {"300 K": 131, "600 K": 111, "900 K": 97}, "undoped_seebeck_coefficient_with_scattering_by_density_of_states_microvolt_per_K": {"300 K": -8, "600 K": -50, "900 K": -55}, "undoped_seebeck_coefficient_by_axis_microvolt_per_K": {"a": {"300 K": 106, "600 K": 76, "900 K": 62}, "c": {"300 K": 258, "600 K": 288, "900 K": 268}}, "undoped_conductivity_over_relaxation_time_1e18_per_ohm_m_s": {"300 K": 2.1, "600 K": 6.0, "900 K": 9.8}, "undoped_conductivity_over_relaxation_time_by_axis_1e18_per_ohm_m_s": {"a": {"300 K": 2.6, "600 K": 7.5, "900 K": 12}, "c": {"300 K": 1.0, "600 K": 2.9, "900 K": 4.9}}, "undoped_carriers_of_each_sign_per_cm3": {"300 K": 7.7e+18, "600 K": 3.2e+19, "900 K": 6.8e+19}, "fermi_level_below_the_valence_band_top_eV": {"300 K": [-0.03, -0.02, 0.05, 0.2], "600 K": [-0.07, -0.06, 0.0, 0.19], "900 K": [-0.1, -0.1, -0.04, 0.16]}, "conductivity_mass_in_electron_masses": {"300 K": [0.17, 0.18, 0.21, 0.4], "600 K": [0.27, 0.27, 0.29, 0.45], "900 K": [0.36, 0.36, 0.38, 0.52]}, "seebeck_mass_in_electron_masses": {"300 K": [1.2, 1.2, 1.3, 1.4], "600 K": [1.3, 1.3, 1.3, 1.3], "900 K": [1.3, 1.3, 1.3, 1.3]}, "highest_power_factor_over_relaxation_time_1e10_W_per_m_K2_s": {"300 K": 27, "600 K": 53, "900 K": 66}, "doping_at_that_power_factor_per_cm3": {"300 K": 1e+20, "600 K": 3e+20, "900 K": 5e+20}, "seebeck_coefficient_at_that_power_factor_microvolt_per_K": {"300 K": 145, "600 K": 141, "900 K": 141}, "overlap_of_these_bands_eV": 0.02}, "ground_state": {"method": "r²SCAN+rVV10", "program": "dft", "energy_above_hull_meV_per_atom": 3, "magnetic_order": "none"}, "notes_on_the_results": {"notes": ["The bands are r²SCAN's, corrected by a fit to HSE06's own levels at 34 k-points. Near the edges the fit misses a point that is left out of it by about 4 meV, on average.", "The bands have an overlap of 0.02 eV, against an overlap of 0.02 eV in r²SCAN with spin–orbit coupling. A narrow gap or an overlap can change much with the method, and these results with it. HSE06 was made self-consistent on a thin k-mesh, which can widen a narrow gap by about 0.05 eV.", "The sums count the calculated bands' states within 1.2 eV of the band edges, with BoltzTraP2's limit on the Fermi function's argument (fd._FD_XMAX) set to 60. For the second set, our script finds the mean squared velocity at each energy in bins of 0.005 meV, on up to eight randomly shifted k-meshes.", "BoltzTraP2 interpolated the bands from 4,171 k-points that symmetry leaves distinct, and misses further points near the edges by about 1 meV. The crystal's lattice planes lie up to 17.8 Å apart, so each k-point near a band edge was put on a line of 16 across the zone, at right angles to those planes. As a check, the sums were repeated with lines of half as many, and with a Fourier series that is smoother from one line to the next, and on a coarser mesh of the interpolated bands, each time with other random shifts. That changes the given tables of Seebeck coefficients and conductivities by 1% or less, with a coefficient's size taken as at least 86 μV/K and at most 500.", "The undoped crystal's own electrons and holes change the coefficient by 10 μV/K or more up to 10¹⁹ per cm³ at 300 K, up to 10²⁰ at 600 K and up to 10²⁰ at 900 K, and the second set's often at heavier doping and lower temperature too. Those values hang on the overlap, and on giving electrons and holes the same relaxation time.", "The undoped values hang on the overlap, and the coefficient above all on the assumption that electrons and holes have the same relaxation time. At 300, 600 and 900 K the two sets disagree even in its sign, so the bands alone don't settle it."]}, "run_times": {"this_property": ["r²SCAN single point, 2 runs (9 atoms): 9 s (36 k-points) and 9 s (225 k-points) on 4 vCPUs.", "r²SCAN single point with band energies, 2 runs (9 atoms, 98 k-points): 14 s (bands at 23 k-points) and 29 s (bands at 71 k-points) on 4 vCPUs (Intel Xeon).", "r²SCAN+SOC single point with band energies, 11 runs (9 atoms, 98 k-points): from 7 s (bands at 5 k-points) to 58 s (bands at 100 k-points) on 16 vCPUs, summing to 5.2 min.", "Gaussian-process model of a hybrid's correction to the bands, 3 runs: 2 s each on 4 vCPUs (Intel Xeon), summing to 6 s.", "HSE06+SOC single point with band energies, 2 runs (9 atoms, 16 k-points, light settings): 93 s (bands at 12 k-points) and 3.4 min (bands at 18 k-points) on 16 vCPUs.", "r²SCAN+SOC single point with band energies, 35 runs (9 atoms, 98 k-points): from 39 s (bands at 103 k-points) to 2.8 min (bands at 104 k-points) on 16 vCPUs (Intel Xeon), summing to 57 min.", "BoltzTraP2, band interpolation and Boltzmann transport, 2 runs (9 atoms, 8 bands, 4,171 irreducible k-points): 3.1 to 3.2 min each on 16 vCPUs (AMD EPYC).", "BoltzTraP2, band interpolation and Boltzmann transport, 2 runs (9 atoms, 8 bands): 99 s (2,095 irreducible k-points) and 3.2 min (4,171 irreducible k-points) on 4 vCPUs.", "Together these used 20 vCPU-hours."]}}